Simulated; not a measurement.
{"series": "on α-cristobalite SiO₂(101) with 4.9 single silanols per nm²: first SiMeCl₃ binds at O–H and loses Cl as HCl; and in this step H₂O replaces the grafted group's Cl with OH, releasing HCl, with or without a helper, whose own adsorption counts in energies from the gas", "what_changes": "the helping molecule", "about": "These values are gathered from the members' own records, and the series may have further members that aren't given here. A pair of members is compared in the methods that have both. The methods disagree on it if two put it in opposite orders, each by more than any stated margin, and it's otherwise too close to tell if one is within that margin. Signs are counted likewise. A percentage is null where the mean size is within the margin. Agreement between methods doesn't show that they're right.", "quantities": [{"quantity": "the barrier from the lowest earlier minimum on the surface to the saddle, in eV", "methods_and_checks": ["Plane-wave PAW DFT on slabs in VASP 6.6.1, with no zero-point terms. A learned potential proposed the structures, r²SCAN+rVV10 converged them, and any other method is a single point on those. This sort of step missed our check against measurements. Against 4 measured apparent activation energies, of silanes with silica's OH and of water with Al–CH₃, with zero-point terms added, r²SCAN+rVV10 was off by 0.27 eV on average (31% of their mean size), and too low in 2. On the same structures the error was 0.26 eV (30%) in HSE06-D3(BJ), 0.28 eV (33%) in rev-vdW-DF2, 0.48 eV (56%) in RPBE. Of 5 differences over 0.3 eV between those cases, r²SCAN+rVV10 had the right sign in 3, and was off by 0.45 eV (55%) on average. One reference was measured in supercritical CO₂, and one is our slope through two measured rates. No barrier of a metal precursor, or on a nitride, was checked. As a rough test of energies, one molecule's ligand exchanges in r²SCAN+rVV10 released this share of a whole cycle's measured heat, which includes the film's condensation: 72% for Al₂O₃. These checks, and any counts of repeated searches, are from calculations in our DFT code, another code. On our DFT code's structures for 81 cases, VASP's barriers and energies differed from that code's by a mean 0.016 eV in r²SCAN+rVV10 (1.4% of their mean size), by 0.009 eV or less in HSE06-D3(BJ) and RPBE (under 1%), and by 0.031 eV in rev-vdW-DF2 (3%). In the 38 quickest of 64 cases that were repeated whole, r²SCAN+rVV10's values differed by a median 0.013 eV (1%). But three of those searches ended with another path or site, and had values up to fourfold, or 1.5 eV, apart. RPBE has no dispersion term, so can put a state that dispersion binds, as it does a large adsorbed molecule, far too high. The methods' agreement is therefore also counted without it. A value “on a cluster” is a hybrid's on the slab, corrected to the named method on a cluster that is cut from it, and so isn't independent of that hybrid's."], "members": [{"member": "none", "r²SCAN+rVV10": 0.87, "CCSD(T) on a cluster": 0.96, "HSE06-D3(BJ)": 0.94, "rev-vdW-DF2": 0.89, "RPBE": 1.04, "ωB97M-V on a cluster": 0.9}, {"member": "one NH₃ from the gas, which leaves bound to the hydrogen halide", "note": "Only a later part of the step has a saddle."}, {"member": "one NMe₃ from the gas, which leaves bound to the hydrogen halide", "r²SCAN+rVV10": 0.6, "CCSD(T) on a cluster": 0.72, "HSE06-D3(BJ)": 0.68, "rev-vdW-DF2": 0.63, "RPBE": 0.72, "ωB97M-V on a cluster": 0.68}, {"member": "one pyridine from the gas, which leaves bound to the hydrogen halide", "note": "Its own record lists a doubt.", "r²SCAN+rVV10": 0.43, "HSE06-D3(BJ)": 0.5, "rev-vdW-DF2": 0.46, "RPBE": 0.57, "ωB97M-V on a cluster": 0.43}], "agreement": {"margin": 0.03, "all methods but CCSD(T) on a cluster and RPBE and ωB97M-V on a cluster": {"on_each_member's_sign": {"agree": 3, "disagree": 0}, "on_each_pair's_order": {"agree": 3, "disagree": 0}}, "all methods": {"on_each_member's_sign": {"agree": 3, "disagree": 0}, "on_each_pair's_order": {"agree": 3, "disagree": 0}}, "HSE06-D3(BJ) against r²SCAN+rVV10": {"on_each_member's_sign": {"agree": 3, "disagree": 0}, "on_each_pair's_order": {"agree": 3, "disagree": 0}, "mean_difference": 0.0733, "mean_absolute_difference_as_percent_of_the_mean_size": 11.6, "mean_absolute_difference_in_changes_between_members_as_percent_of_their_mean_size": 2.3}, "rev-vdW-DF2 against r²SCAN+rVV10": {"on_each_member's_sign": {"agree": 3, "disagree": 0}, "on_each_pair's_order": {"agree": 3, "disagree": 0}, "mean_difference": 0.0267, "mean_absolute_difference_as_percent_of_the_mean_size": 4.2, "mean_absolute_difference_in_changes_between_members_as_percent_of_their_mean_size": 2.3}, "RPBE against r²SCAN+rVV10": {"on_each_member's_sign": {"agree": 3, "disagree": 0}, "on_each_pair's_order": {"agree": 3, "disagree": 0}, "mean_difference": 0.143, "mean_absolute_difference_as_percent_of_the_mean_size": 22.6, "mean_absolute_difference_in_changes_between_members_as_percent_of_their_mean_size": 11.4}, "ωB97M-V on a cluster against r²SCAN+rVV10": {"on_each_member's_sign": {"agree": 3, "disagree": 0}, "on_each_pair's_order": {"agree": 3, "disagree": 0}, "mean_difference": 0.0367, "mean_absolute_difference_as_percent_of_the_mean_size": 5.8, "mean_absolute_difference_in_changes_between_members_as_percent_of_their_mean_size": 18.2}, "CCSD(T) on a cluster against r²SCAN+rVV10": {"on_each_member's_sign": {"agree": 2, "disagree": 0}, "on_each_pair's_order": {"agree": 1, "disagree": 0}, "mean_difference": 0.105, "mean_absolute_difference_as_percent_of_the_mean_size": 14.3, "mean_absolute_difference_in_changes_between_members_as_percent_of_their_mean_size": 11.1}}}, {"quantity": "the largest rise on the whole way from the reactants to the products, any desorption included, in eV", "methods_and_checks": ["Plane-wave PAW DFT on slabs in VASP 6.6.1, with no zero-point terms. A learned potential proposed the structures, r²SCAN+rVV10 converged them, and any other method is a single point on those. This sort of step missed our check against measurements. Against 4 measured apparent activation energies, of silanes with silica's OH and of water with Al–CH₃, with zero-point terms added, r²SCAN+rVV10 was off by 0.27 eV on average (31% of their mean size), and too low in 2. On the same structures the error was 0.26 eV (30%) in HSE06-D3(BJ), 0.28 eV (33%) in rev-vdW-DF2, 0.48 eV (56%) in RPBE. Of 5 differences over 0.3 eV between those cases, r²SCAN+rVV10 had the right sign in 3, and was off by 0.45 eV (55%) on average. One reference was measured in supercritical CO₂, and one is our slope through two measured rates. No barrier of a metal precursor, or on a nitride, was checked. As a rough test of energies, one molecule's ligand exchanges in r²SCAN+rVV10 released this share of a whole cycle's measured heat, which includes the film's condensation: 72% for Al₂O₃. These checks, and any counts of repeated searches, are from calculations in our DFT code, another code. On our DFT code's structures for 81 cases, VASP's barriers and energies differed from that code's by a mean 0.016 eV in r²SCAN+rVV10 (1.4% of their mean size), by 0.009 eV or less in HSE06-D3(BJ) and RPBE (under 1%), and by 0.031 eV in rev-vdW-DF2 (3%). In the 38 quickest of 64 cases that were repeated whole, r²SCAN+rVV10's values differed by a median 0.013 eV (1%). But three of those searches ended with another path or site, and had values up to fourfold, or 1.5 eV, apart. RPBE has no dispersion term, so can put a state that dispersion binds, as it does a large adsorbed molecule, far too high. The methods' agreement is therefore also counted without it. A value “on a cluster” is a hybrid's on the slab, corrected to the named method on a cluster that is cut from it, and so isn't independent of that hybrid's."], "members": [{"member": "none", "r²SCAN+rVV10": 0.87, "CCSD(T) on a cluster": 0.96, "HSE06-D3(BJ)": 0.94, "rev-vdW-DF2": 0.89, "RPBE": 1.04, "ωB97M-V on a cluster": 0.9}, {"member": "one NH₃ from the gas, which leaves bound to the hydrogen halide", "note": "Only a later part of the step has a saddle."}, {"member": "one NMe₃ from the gas, which leaves bound to the hydrogen halide", "r²SCAN+rVV10": 0.6, "CCSD(T) on a cluster": 0.72, "HSE06-D3(BJ)": 0.68, "rev-vdW-DF2": 0.63, "RPBE": 0.72, "ωB97M-V on a cluster": 0.68}, {"member": "one pyridine from the gas, which leaves bound to the hydrogen halide", "note": "Its own record lists a doubt.", "r²SCAN+rVV10": 1.27, "HSE06-D3(BJ)": 1.26, "rev-vdW-DF2": 1.19, "RPBE": 0.57}], "agreement": {"margin": 0.03, "all methods but CCSD(T) on a cluster and RPBE and ωB97M-V on a cluster": {"on_each_member's_sign": {"agree": 3, "disagree": 0}, "on_each_pair's_order": {"agree": 3, "disagree": 0}}, "all methods": {"on_each_member's_sign": {"agree": 3, "disagree": 0}, "on_each_pair's_order": {"agree": 1, "disagree": 2}}, "HSE06-D3(BJ) against r²SCAN+rVV10": {"on_each_member's_sign": {"agree": 3, "disagree": 0}, "on_each_pair's_order": {"agree": 3, "disagree": 0}, "mean_difference": 0.0467, "mean_absolute_difference_as_percent_of_the_mean_size": 5.8, "mean_absolute_difference_in_changes_between_members_as_percent_of_their_mean_size": 13.4}, "rev-vdW-DF2 against r²SCAN+rVV10": {"on_each_member's_sign": {"agree": 3, "disagree": 0}, "on_each_pair's_order": {"agree": 3, "disagree": 0}, "mean_difference": -0.01, "mean_absolute_difference_as_percent_of_the_mean_size": 4.7, "mean_absolute_difference_in_changes_between_members_as_percent_of_their_mean_size": 16.4}, "RPBE against r²SCAN+rVV10": {"on_each_member's_sign": {"agree": 3, "disagree": 0}, "on_each_pair's_order": {"agree": 1, "disagree": 2}, "mean_difference": -0.137, "mean_absolute_difference_as_percent_of_the_mean_size": 36.1, "mean_absolute_difference_in_changes_between_members_as_percent_of_their_mean_size": 129.9}, "CCSD(T) on a cluster against r²SCAN+rVV10": {"on_each_member's_sign": {"agree": 2, "disagree": 0}, "on_each_pair's_order": {"agree": 1, "disagree": 0}, "mean_difference": 0.105, "mean_absolute_difference_as_percent_of_the_mean_size": 14.3, "mean_absolute_difference_in_changes_between_members_as_percent_of_their_mean_size": 11.1}, "ωB97M-V on a cluster against r²SCAN+rVV10": {"on_each_member's_sign": {"agree": 2, "disagree": 0}, "on_each_pair's_order": {"agree": 1, "disagree": 0}, "mean_difference": 0.055, "mean_absolute_difference_as_percent_of_the_mean_size": 7.5, "mean_absolute_difference_in_changes_between_members_as_percent_of_their_mean_size": 18.5}}}, {"quantity": "the saddle's energy from the gas, in eV", "methods_and_checks": ["Plane-wave PAW DFT on slabs in VASP 6.6.1, with no zero-point terms. A learned potential proposed the structures, r²SCAN+rVV10 converged them, and any other method is a single point on those. This sort of step missed our check against measurements. Against 4 measured apparent activation energies, of silanes with silica's OH and of water with Al–CH₃, with zero-point terms added, r²SCAN+rVV10 was off by 0.27 eV on average (31% of their mean size), and too low in 2. On the same structures the error was 0.26 eV (30%) in HSE06-D3(BJ), 0.28 eV (33%) in rev-vdW-DF2, 0.48 eV (56%) in RPBE. Of 5 differences over 0.3 eV between those cases, r²SCAN+rVV10 had the right sign in 3, and was off by 0.45 eV (55%) on average. One reference was measured in supercritical CO₂, and one is our slope through two measured rates. No barrier of a metal precursor, or on a nitride, was checked. As a rough test of energies, one molecule's ligand exchanges in r²SCAN+rVV10 released this share of a whole cycle's measured heat, which includes the film's condensation: 72% for Al₂O₃. These checks, and any counts of repeated searches, are from calculations in our DFT code, another code. On our DFT code's structures for 81 cases, VASP's barriers and energies differed from that code's by a mean 0.016 eV in r²SCAN+rVV10 (1.4% of their mean size), by 0.009 eV or less in HSE06-D3(BJ) and RPBE (under 1%), and by 0.031 eV in rev-vdW-DF2 (3%). In the 38 quickest of 64 cases that were repeated whole, r²SCAN+rVV10's values differed by a median 0.013 eV (1%). But three of those searches ended with another path or site, and had values up to fourfold, or 1.5 eV, apart. RPBE has no dispersion term, so can put a state that dispersion binds, as it does a large adsorbed molecule, far too high. The methods' agreement is therefore also counted without it. A value “on a cluster” is a hybrid's on the slab, corrected to the named method on a cluster that is cut from it, and so isn't independent of that hybrid's."], "members": [{"member": "none", "r²SCAN+rVV10": 0.13, "CCSD(T) on a cluster": 0.26, "HSE06-D3(BJ)": 0.23, "rev-vdW-DF2": 0.19, "RPBE": 0.72, "ωB97M-V on a cluster": 0.19}, {"member": "one NH₃ from the gas, which leaves bound to the hydrogen halide", "note": "Only a later part of the step has a saddle."}, {"member": "one NMe₃ from the gas, which leaves bound to the hydrogen halide", "r²SCAN+rVV10": -1.05, "CCSD(T) on a cluster": -0.85, "HSE06-D3(BJ)": -0.91, "rev-vdW-DF2": -0.97, "RPBE": 0.17, "ωB97M-V on a cluster": -0.9}, {"member": "one pyridine from the gas, which leaves bound to the hydrogen halide", "note": "Its own record lists a doubt.", "r²SCAN+rVV10": -1.05, "HSE06-D3(BJ)": -0.95, "rev-vdW-DF2": -0.95, "RPBE": 0.23, "ωB97M-V on a cluster": -0.96}], "agreement": {"margin": 0.03, "all methods but CCSD(T) on a cluster and RPBE and ωB97M-V on a cluster": {"on_each_member's_sign": {"agree": 3, "disagree": 0}, "on_each_pair's_order": {"agree": 2, "disagree": 0, "too_close_to_tell": 1}}, "all methods": {"on_each_member's_sign": {"agree": 1, "disagree": 2}, "on_each_pair's_order": {"agree": 2, "disagree": 1}}, "HSE06-D3(BJ) against r²SCAN+rVV10": {"on_each_member's_sign": {"agree": 3, "disagree": 0}, "on_each_pair's_order": {"agree": 2, "disagree": 0, "too_close_to_tell": 1}, "mean_difference": 0.113, "mean_absolute_difference_as_percent_of_the_mean_size": 15.2, "mean_absolute_difference_in_changes_between_members_as_percent_of_their_mean_size": 3.4}, "rev-vdW-DF2 against r²SCAN+rVV10": {"on_each_member's_sign": {"agree": 3, "disagree": 0}, "on_each_pair's_order": {"agree": 2, "disagree": 0, "too_close_to_tell": 1}, "mean_difference": 0.08, "mean_absolute_difference_as_percent_of_the_mean_size": 10.8, "mean_absolute_difference_in_changes_between_members_as_percent_of_their_mean_size": 3.4}, "RPBE against r²SCAN+rVV10": {"on_each_member's_sign": {"agree": 1, "disagree": 2}, "on_each_pair's_order": {"agree": 2, "disagree": 0, "too_close_to_tell": 1}, "mean_difference": 1.03, "mean_absolute_difference_as_percent_of_the_mean_size": 138.6, "mean_absolute_difference_in_changes_between_members_as_percent_of_their_mean_size": 58.5}, "ωB97M-V on a cluster against r²SCAN+rVV10": {"on_each_member's_sign": {"agree": 3, "disagree": 0}, "on_each_pair's_order": {"agree": 2, "disagree": 0, "too_close_to_tell": 1}, "mean_difference": 0.1, "mean_absolute_difference_as_percent_of_the_mean_size": 13.5, "mean_absolute_difference_in_changes_between_members_as_percent_of_their_mean_size": 7.6}, "CCSD(T) on a cluster against r²SCAN+rVV10": {"on_each_member's_sign": {"agree": 2, "disagree": 0}, "on_each_pair's_order": {"agree": 1, "disagree": 0}, "mean_difference": 0.165, "mean_absolute_difference_as_percent_of_the_mean_size": 28.0, "mean_absolute_difference_in_changes_between_members_as_percent_of_their_mean_size": 5.9}}}, {"quantity": "the adsorption energy, in eV", "methods_and_checks": ["Plane-wave PAW DFT on slabs in VASP 6.6.1, with no zero-point terms. A learned potential proposed the structures, r²SCAN+rVV10 converged them, and any other method is a single point on those. This sort of step missed our check against measurements. Against 4 measured apparent activation energies, of silanes with silica's OH and of water with Al–CH₃, with zero-point terms added, r²SCAN+rVV10 was off by 0.27 eV on average (31% of their mean size), and too low in 2. On the same structures the error was 0.26 eV (30%) in HSE06-D3(BJ), 0.28 eV (33%) in rev-vdW-DF2, 0.48 eV (56%) in RPBE. Of 5 differences over 0.3 eV between those cases, r²SCAN+rVV10 had the right sign in 3, and was off by 0.45 eV (55%) on average. One reference was measured in supercritical CO₂, and one is our slope through two measured rates. No barrier of a metal precursor, or on a nitride, was checked. As a rough test of energies, one molecule's ligand exchanges in r²SCAN+rVV10 released this share of a whole cycle's measured heat, which includes the film's condensation: 72% for Al₂O₃. These checks, and any counts of repeated searches, are from calculations in our DFT code, another code. On our DFT code's structures for 81 cases, VASP's barriers and energies differed from that code's by a mean 0.016 eV in r²SCAN+rVV10 (1.4% of their mean size), by 0.009 eV or less in HSE06-D3(BJ) and RPBE (under 1%), and by 0.031 eV in rev-vdW-DF2 (3%). In the 38 quickest of 64 cases that were repeated whole, r²SCAN+rVV10's values differed by a median 0.013 eV (1%). But three of those searches ended with another path or site, and had values up to fourfold, or 1.5 eV, apart. RPBE has no dispersion term, so can put a state that dispersion binds, as it does a large adsorbed molecule, far too high. The methods' agreement is therefore also counted without it. A value “on a cluster” is a hybrid's on the slab, corrected to the named method on a cluster that is cut from it, and so isn't independent of that hybrid's."], "members": [{"member": "none", "r²SCAN+rVV10": -0.74, "CCSD(T) on a cluster": -0.7, "HSE06-D3(BJ)": -0.71, "rev-vdW-DF2": -0.7, "RPBE": -0.32, "ωB97M-V on a cluster": -0.7}, {"member": "one NH₃ from the gas, which leaves bound to the hydrogen halide", "note": "Its own record lists a doubt. Its path starts with one bond already parted, for which no saddle was located.", "r²SCAN+rVV10": -1.38, "CCSD(T) on a cluster": -1.18, "HSE06-D3(BJ)": -1.27, "rev-vdW-DF2": -1.28, "RPBE": -0.5, "ωB97M-V on a cluster": -1.2}, {"member": "one NMe₃ from the gas, which leaves bound to the hydrogen halide", "r²SCAN+rVV10": -1.66, "CCSD(T) on a cluster": -1.57, "HSE06-D3(BJ)": -1.59, "rev-vdW-DF2": -1.59, "RPBE": -0.55, "ωB97M-V on a cluster": -1.58}, {"member": "one pyridine from the gas, which leaves bound to the hydrogen halide", "note": "Its own record lists a doubt.", "r²SCAN+rVV10": -1.48, "HSE06-D3(BJ)": -1.45, "rev-vdW-DF2": -1.4, "RPBE": -0.34, "ωB97M-V on a cluster": -1.39}], "agreement": {"margin": 0.03, "all methods but CCSD(T) on a cluster and RPBE and ωB97M-V on a cluster": {"on_each_member's_sign": {"agree": 4, "disagree": 0}, "on_each_pair's_order": {"agree": 6, "disagree": 0}}, "all methods": {"on_each_member's_sign": {"agree": 4, "disagree": 0}, "on_each_pair's_order": {"agree": 4, "disagree": 1, "too_close_to_tell": 1}}, "HSE06-D3(BJ) against r²SCAN+rVV10": {"on_each_member's_sign": {"agree": 4, "disagree": 0}, "on_each_pair's_order": {"agree": 6, "disagree": 0}, "mean_difference": 0.06, "mean_absolute_difference_as_percent_of_the_mean_size": 4.6, "mean_absolute_difference_in_changes_between_members_as_percent_of_their_mean_size": 9.8}, "rev-vdW-DF2 against r²SCAN+rVV10": {"on_each_member's_sign": {"agree": 4, "disagree": 0}, "on_each_pair's_order": {"agree": 6, "disagree": 0}, "mean_difference": 0.0725, "mean_absolute_difference_as_percent_of_the_mean_size": 5.5, "mean_absolute_difference_in_changes_between_members_as_percent_of_their_mean_size": 6.6}, "RPBE against r²SCAN+rVV10": {"on_each_member's_sign": {"agree": 4, "disagree": 0}, "on_each_pair's_order": {"agree": 4, "disagree": 1, "too_close_to_tell": 1}, "mean_difference": 0.887, "mean_absolute_difference_as_percent_of_the_mean_size": 67.5, "mean_absolute_difference_in_changes_between_members_as_percent_of_their_mean_size": 83.6}, "ωB97M-V on a cluster against r²SCAN+rVV10": {"on_each_member's_sign": {"agree": 4, "disagree": 0}, "on_each_pair's_order": {"agree": 6, "disagree": 0}, "mean_difference": 0.0975, "mean_absolute_difference_as_percent_of_the_mean_size": 7.4, "mean_absolute_difference_in_changes_between_members_as_percent_of_their_mean_size": 15.0}, "CCSD(T) on a cluster against r²SCAN+rVV10": {"on_each_member's_sign": {"agree": 3, "disagree": 0}, "on_each_pair's_order": {"agree": 3, "disagree": 0}, "mean_difference": 0.11, "mean_absolute_difference_as_percent_of_the_mean_size": 8.7, "mean_absolute_difference_in_changes_between_members_as_percent_of_their_mean_size": 17.4}}}, {"quantity": "the reaction energy, in eV", "methods_and_checks": ["Plane-wave PAW DFT on slabs in VASP 6.6.1, with no zero-point terms. A learned potential proposed the structures, r²SCAN+rVV10 converged them, and any other method is a single point on those. This sort of step missed our check against measurements. Against 4 measured apparent activation energies, of silanes with silica's OH and of water with Al–CH₃, with zero-point terms added, r²SCAN+rVV10 was off by 0.27 eV on average (31% of their mean size), and too low in 2. On the same structures the error was 0.26 eV (30%) in HSE06-D3(BJ), 0.28 eV (33%) in rev-vdW-DF2, 0.48 eV (56%) in RPBE. Of 5 differences over 0.3 eV between those cases, r²SCAN+rVV10 had the right sign in 3, and was off by 0.45 eV (55%) on average. One reference was measured in supercritical CO₂, and one is our slope through two measured rates. No barrier of a metal precursor, or on a nitride, was checked. As a rough test of energies, one molecule's ligand exchanges in r²SCAN+rVV10 released this share of a whole cycle's measured heat, which includes the film's condensation: 72% for Al₂O₃. These checks, and any counts of repeated searches, are from calculations in our DFT code, another code. On our DFT code's structures for 81 cases, VASP's barriers and energies differed from that code's by a mean 0.016 eV in r²SCAN+rVV10 (1.4% of their mean size), by 0.009 eV or less in HSE06-D3(BJ) and RPBE (under 1%), and by 0.031 eV in rev-vdW-DF2 (3%). In the 38 quickest of 64 cases that were repeated whole, r²SCAN+rVV10's values differed by a median 0.013 eV (1%). But three of those searches ended with another path or site, and had values up to fourfold, or 1.5 eV, apart. RPBE has no dispersion term, so can put a state that dispersion binds, as it does a large adsorbed molecule, far too high. The methods' agreement is therefore also counted without it. A value “on a cluster” is a hybrid's on the slab, corrected to the named method on a cluster that is cut from it, and so isn't independent of that hybrid's."], "members": [{"member": "none", "r²SCAN+rVV10": -0.38, "HSE06-D3(BJ)": -0.33, "rev-vdW-DF2": -0.33, "RPBE": -0.28}, {"member": "one NH₃ from the gas, which leaves bound to the hydrogen halide", "note": "Its own record lists a doubt.", "r²SCAN+rVV10": -0.85, "HSE06-D3(BJ)": -0.71, "rev-vdW-DF2": -0.76, "RPBE": -0.56}, {"member": "one NMe₃ from the gas, which leaves bound to the hydrogen halide", "r²SCAN+rVV10": -1.11, "CCSD(T) on a cluster": -0.93, "HSE06-D3(BJ)": -0.95, "rev-vdW-DF2": -1.0, "RPBE": -0.67, "ωB97M-V on a cluster": -0.91}, {"member": "one pyridine from the gas, which leaves bound to the hydrogen halide", "note": "Its own record lists a doubt.", "r²SCAN+rVV10": -0.9, "HSE06-D3(BJ)": -0.75, "rev-vdW-DF2": -0.81, "RPBE": -0.57}], "agreement": {"margin": 0.03, "all methods but RPBE and CCSD(T) on a cluster and ωB97M-V on a cluster": {"on_each_member's_sign": {"agree": 4, "disagree": 0}, "on_each_pair's_order": {"agree": 6, "disagree": 0}}, "all methods": {"on_each_member's_sign": {"agree": 4, "disagree": 0}, "on_each_pair's_order": {"agree": 5, "disagree": 0, "too_close_to_tell": 1}}, "HSE06-D3(BJ) against r²SCAN+rVV10": {"on_each_member's_sign": {"agree": 4, "disagree": 0}, "on_each_pair's_order": {"agree": 6, "disagree": 0}, "mean_difference": 0.125, "mean_absolute_difference_as_percent_of_the_mean_size": 15.4, "mean_absolute_difference_in_changes_between_members_as_percent_of_their_mean_size": 15.2}, "rev-vdW-DF2 against r²SCAN+rVV10": {"on_each_member's_sign": {"agree": 4, "disagree": 0}, "on_each_pair's_order": {"agree": 6, "disagree": 0}, "mean_difference": 0.085, "mean_absolute_difference_as_percent_of_the_mean_size": 10.5, "mean_absolute_difference_in_changes_between_members_as_percent_of_their_mean_size": 8.0}, "RPBE against r²SCAN+rVV10": {"on_each_member's_sign": {"agree": 4, "disagree": 0}, "on_each_pair's_order": {"agree": 5, "disagree": 0, "too_close_to_tell": 1}, "mean_difference": 0.29, "mean_absolute_difference_as_percent_of_the_mean_size": 35.8, "mean_absolute_difference_in_changes_between_members_as_percent_of_their_mean_size": 47.3}}}]}